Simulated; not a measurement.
{"formula": "C24H36N10Ni", "space_group": "P-1", "property": "spin–orbit splittings at the band edges", "method": {"name": "r²SCAN with spin–orbit coupling", "program": "dft", "known_error": "In our tests on 11 semiconductors with no atom heavier than tellurium, r²SCAN's split-off energies were typically 5% under the measured ones (in Carrier and Wei, arXiv:cond-mat/0403409), while its gaps are usually too narrow, and its spin splittings have had only one test against measurement (Sakano et al., arXiv:1205.3005)."}, "notes": ["The bands, and so the gap, were made self-consistent with spin–orbit coupling, with no atom moved.", "The crystal has an inversion, which with time reversal keeps every level twofold, so no band's spins are split.", "Coordinates of k are in the reciprocal axes of the conventional cell.", "The remaining notes are on the crystal's structure and ground state.", "In a crystal of molecules, the gap in r²SCAN+rVV10 was typically 35 to 45% narrower than by G₀W₀ in our tests."], "values": {"r²SCAN_gap_without_the_coupling_eV": 2.06, "r²SCAN_gap_with_the_coupling_eV": 2.04, "valence_top_at": "zone-boundary point k = (0, 0, 0.5)", "conduction_bottom_at": "near k = (0.42, 0.25, 0.42)", "valence_spin_splitting_meV": 0, "valence_spin_splitting_coefficient_α_eV_Å": 0, "conduction_spin_splitting_meV": 0, "conduction_spin_splitting_coefficient_α_eV_Å": 0}, "structure": {"cell": {"a": 5.968, "b": 9.6, "c": 11.131, "alpha": 81.21, "beta": 78.6, "gamma": 76.17}, "sites": [["Ni", "1a", 0, 0, 0], ["C", "2i", 0.0262, 0.3323, 0.6525], ["C", "2i", 0.0402, 0.7808, 0.2656], ["C", "2i", 0.0863, 0.1448, 0.3533], ["C", "2i", 0.1104, 0.0821, 0.7421], ["C", "2i", 0.1636, 0.8323, 0.8039], ["C", "2i", 0.243, 0.3136, 0.5754], ["C", "2i", 0.25, 0.6522, 0.6594], ["C", "2i", 0.2692, 0.4269, 0.0861], ["C", "2i", 0.2918, 0.284, 0.919], ["C", "2i", 0.3261, 0.064, 0.6611], ["C", "2i", 0.3917, 0.1776, 0.58], ["C", "2i", 0.3996, 0.7786, 0.9539], ["N", "2i", 0.0566, 0.9694, 0.8307], ["N", "2i", 0.119, 0.7883, 0.7019], ["N", "2i", 0.3036, 0.8974, 0.0073], ["N", "2i", 0.3075, 0.7359, 0.8669], ["N", "2i", 0.407, 0.3146, 0.0116], ["H", "2i", 0.0383, 0.1146, 0.4523], ["H", "2i", 0.093, 0.5627, 0.3501], ["H", "2i", 0.1098, 0.3947, 0.1381], ["H", "2i", 0.1795, 0.3841, 0.8865], ["H", "2i", 0.2014, 0.2212, 0.342], ["H", "2i", 0.1808, 0.0495, 0.3091], ["H", "2i", 0.2066, 0.7626, 0.2043], ["H", "2i", 0.1856, 0.5599, 0.7128], ["H", "2i", 0.2946, 0.4032, 0.5133], ["H", "2i", 0.2332, 0.6541, 0.5632], ["H", "2i", 0.1824, 0.2043, 0.9553], ["H", "2i", 0.2198, 0.5258, 0.0254], ["H", "2i", 0.3726, 0.4463, 0.1494], ["H", "2i", 0.3915, 0.919, 0.0688], ["H", "2i", 0.4165, 0.2443, 0.8393], ["H", "2i", 0.4335, 0.6372, 0.6671], ["H", "2i", 0.4455, 0.9595, 0.6652], ["H", "2i", 0.5616, 0.1592, 0.5209]], "relaxed_in": "r²SCAN+rVV10", "starting_structure": "a measured one from the Crystallography Open Database"}, "ground_state": {"method": "r²SCAN+rVV10", "program": "dft", "energy_above_hull_meV_per_atom": 159, "magnetic_order": "none"}, "notes_on_the_results": {"notes": ["Without the coupling, neither edge is a threefold level that lies clear of the other bands, so no split-off energy is given.", "The remaining notes are on the crystal's structure and ground state.", "Its volume ends 6% smaller than in the measured structure from which it began. The calculation leaves out thermal and zero-point expansion."]}, "run_times": {"this_property": ["r²SCAN single point, 2 runs (71 atoms): 9 s (16 k-points) and 24 s (72 k-points) on 16 vCPUs (AMD EPYC).", "r²SCAN single point with band energies, 3 runs (71 atoms, 16 k-points): from 11 s (bands at 15 k-points) to 30 s (bands at 81 k-points) on 16 vCPUs (AMD EPYC), summing to 64 s.", "r²SCAN+SOC single point with band energies (71 atoms, 16 k-points, with a search for the band edges over many further k-points): 26 s on 16 vCPUs (AMD EPYC).", "Together these used 33 vCPU-minutes."]}}